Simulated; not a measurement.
{"formula": "CuSc2B4O10", "space_group": "P2_1/c", "property": "electric field gradients and quadrupole couplings", "method": {"name": "r²SCAN+U (U = 3 eV on Cu)", "program": "dft", "known_error": "In our tests on 74 crystals, none a known magnet or with a U, 83 quadrupole couplings lay typically 10% from the measured ones, but small ones can be far off, and in four salts with nearly degenerate d orbitals Fe's Mössbauer splittings were mostly 1.6 to 3 times too large."}, "notes": ["The gradients are for atoms at rest. Vzz is the tensor's principal value of largest size. A coupling is the size of eQVzz/h, for the isotope's tabulated quadrupole moment Q (Stone, IAEA, INDC(NDS)-0833, 2021). A site's number counts its element's sites in the structure's order.", "The gradients are those of the magnetic state, whose order, uneven filling of the orbitals or slight distortion can give a site a gradient or an asymmetry that the structure's symmetry forbids. Where it makes a site's atoms differ, the largest is given. An NQR line leaves out the hyperfine field of that order, which would split it.", "The remaining notes are on the crystal's structure and ground state.", "In our tests on ten oxides and oxychlorides of divalent Cu, the gap in r²SCAN with a U missed measured ones by 0.4 eV on average, and was from 1.0 too narrow to 0.4 too wide.", "r²SCAN+U can choose the wrong magnetic order, or give one to a crystal that really has none."], "caution": "Some of these results are doubtful; see the notes after them.", "values": {"sites": {"Cu": {"Vzz_1e21_V_per_m2": -16.7, "asymmetry": 0.42, "Vzz_axis": "at 88° to its shortest bond (to O)", "isotope": "63Cu", "quadrupole_coupling_size_MHz": 88.8, "highest_NQR_line_MHz": 45.6}, "Sc": {"Vzz_1e21_V_per_m2": 3.29, "asymmetry": 0.61, "isotope": "45Sc", "quadrupole_coupling_size_MHz": 17.5, "highest_NQR_line_MHz": 3.6}, "B1": {"Vzz_1e21_V_per_m2": -0.64, "asymmetry": 0.91, "isotope": "11B", "quadrupole_coupling_size_MHz": 0.632, "highest_NQR_line_MHz": 0.357}, "B2": {"Vzz_1e21_V_per_m2": 0.4, "asymmetry": 0.78, "isotope": "11B", "quadrupole_coupling_size_MHz": 0.393, "highest_NQR_line_MHz": 0.216}, "O1": {"Vzz_1e21_V_per_m2": 5.7, "asymmetry": 0.31, "isotope": "17O", "quadrupole_coupling_size_MHz": 3.53, "highest_NQR_line_MHz": 1.04}, "O2": {"Vzz_1e21_V_per_m2": 6.96, "asymmetry": 0.64, "isotope": "17O", "quadrupole_coupling_size_MHz": 4.31, "highest_NQR_line_MHz": 1.21}, "O3": {"Vzz_1e21_V_per_m2": 6.18, "asymmetry": 0.81, "isotope": "17O", "quadrupole_coupling_size_MHz": 3.82, "highest_NQR_line_MHz": 1.04}, "O4": {"Vzz_1e21_V_per_m2": 7.65, "asymmetry": 0.75, "isotope": "17O", "quadrupole_coupling_size_MHz": 4.73, "highest_NQR_line_MHz": 1.3}, "O5": {"Vzz_1e21_V_per_m2": 7.59, "asymmetry": 1.0, "isotope": "17O", "quadrupole_coupling_size_MHz": 4.7, "highest_NQR_line_MHz": 1.24}}}, "structure": {"cell": {"a": 4.451, "b": 7.018, "c": 9.128, "beta": 90.72}, "sites": [["Cu", "2a", 0, 0, 0], ["Sc", "4e", 0.0052, 0.0935, 0.6604], ["B", "4e", 0.4644, 0.2266, 0.4245], ["B", "4e", 0.4694, 0.5959, 0.3308], ["O", "4e", 0.2087, 0.0897, 0.1719], ["O", "4e", 0.2222, 0.1048, 0.4644], ["O", "4e", 0.3205, 0.0939, 0.8604], ["O", "4e", 0.3337, 0.6546, 0.1899], ["O", "4e", 0.3524, 0.7269, 0.4436]], "relaxed_in": "r²SCAN+U (U = 3 eV on Cu)", "starting_structure": "a calculated one from the Open Quantum Materials Database"}, "ground_state": {"method": "r²SCAN+U", "program": "dft", "energy_above_hull_meV_per_atom": 10, "magnetic_order": "antiferromagnetic", "kind_of_order_is_decided_in_this_method": false}, "notes_on_the_results": {"notes": ["By Löwdin's projections, Cu's d orbitals hold 9.28 electrons, and dxy + dx²−y² − (dxz + dyz)/2 − dz² is −0.64, with z along the axis of Vzz. These counts move charge from anions to cations, so they compare only between sites with like neighbours, and to about 0.03 electron. A positive imbalance makes Vzz more positive, but uneven p orbitals, which aren't counted, often outweigh it.", "Where the asymmetry is near 1, Vzz's sign and axis say little.", "The remaining notes are on the crystal's structure and ground state.", "The magnetic order is undecided, since the lowest states are too close to rank with confidence.", "The gap depends on the order: in r²SCAN+U and on the same k-points, another state, with a net moment of 1.0 μB per formula unit, has a gap that is 0.07 eV narrower.", "The electrons with a U may settle in several states, and this is the lowest that a search found in this cell."]}, "run_times": {"this_property": ["r²SCAN+U single point with electric field gradients (34 atoms, 144 k-points, spin-polarised): 92 s on 16 vCPUs (AMD EPYC).", "r²SCAN+U single point (34 atoms, 144 k-points, spin-polarised): 79 s on 16 vCPUs (AMD EPYC).", "Together these used 46 vCPU-minutes."]}}